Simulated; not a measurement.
{"series": "Core levels after adsorption of aldehydes and ketones on hydroxylated monoclinic ZrO₂(-111), with 4.5 bridging OH per nm²", "what_changes": "the groups on the carbonyl", "about": "These values are gathered from the members' own records, and the series may have further members that aren't given here. A pair of members is compared in the methods that have both. The methods disagree on it if two put it in opposite orders, each by more than any stated margin, and it's otherwise too close to tell if one is within that margin. Signs are counted likewise. A percentage is null where the mean size is within the margin. Agreement between methods doesn't show that they're right.", "quantities": [{"quantity": "O 1s binding energy from the clean face's vacuum level, in eV", "methods_and_checks": ["Plane-wave PAW DFT in VASP 6.6.1, as the difference of total energies with and without a core hole, corrected on a surface for the hole's periodic images. Each functional takes the same structure, which r²SCAN+rVV10 in our DFT code relaxed, mostly from a learned potential's proposal. Each element's binding energies are tied to one measured line, so the functionals' agreement on their size shows little, and it's their changes between members that test them. The runs have a frozen core, and on our test molecules r²SCAN's 2p shifts of Al, Si, P and S were on average 6 to 7% larger than all-electron PySCF's, by up to 0.6 eV, and some metals' were off by as large a share or more. A small shift whose initial- and final-state parts nearly cancel can be off by a larger one. A member with unlike atoms of an element gives the sort that its note names. Unless the quantity names an element, that atom can be of another element from one member to the next, as the one that binds comes first. Outside metals each face has its own zero, its vacuum level, so a change of binding energy between faces includes that of their potentials, and spectra wouldn't show it as it stands. Members can differ in their site and coverage, and their own records have the known errors."], "members": [{"member": "MeCHO", "note": "1s of O in MeCHO, bonded to C, and to Zr of the surface; its sort is unchecked against measurements", "r²SCAN": 535.46, "HSE06": 535.42, "PBEsol": 535.56}, {"member": "acetone", "note": "1s of O in acetone, bonded to C, and to Zr of the surface; its sort is unchecked against measurements", "r²SCAN": 535.27, "HSE06": 535.22, "PBEsol": 535.39}, {"member": "butanal", "note": "1s of O in butanal, bonded to C, and to Zr of the surface; its sort is unchecked against measurements", "r²SCAN": 535.4, "HSE06": 535.35, "PBEsol": 535.5}, {"member": "benzaldehyde", "note": "1s of O in benzaldehyde, bonded to C, and to Zr of the surface; its sort is unchecked against measurements", "r²SCAN": 535.43, "HSE06": 535.39, "PBEsol": 535.55}], "agreement": {"margin": 0.1, "all methods": {"on_each_member's_sign": {"agree": 4, "disagree": 0}, "on_each_pair's_order": {"agree": 3, "disagree": 0, "too_close_to_tell": 3}}, "HSE06 against r²SCAN": {"on_each_member's_sign": {"agree": 4, "disagree": 0}, "on_each_pair's_order": {"agree": 3, "disagree": 0, "too_close_to_tell": 3}, "mean_difference": -0.045, "mean_absolute_difference_as_percent_of_the_mean_size": 0.0, "mean_absolute_difference_in_changes_between_members_as_percent_of_their_mean_size": 6.7}, "PBEsol against r²SCAN": {"on_each_member's_sign": {"agree": 4, "disagree": 0}, "on_each_pair's_order": {"agree": 3, "disagree": 0, "too_close_to_tell": 3}, "mean_difference": 0.11, "mean_absolute_difference_as_percent_of_the_mean_size": 0.0, "mean_absolute_difference_in_changes_between_members_as_percent_of_their_mean_size": 13.3}}}, {"quantity": "shift of the named atom's line from the free molecule's, in eV", "methods_and_checks": ["Plane-wave PAW DFT in VASP 6.6.1, as the difference of total energies with and without a core hole, corrected on a surface for the hole's periodic images. Each functional takes the same structure, which r²SCAN+rVV10 in our DFT code relaxed, mostly from a learned potential's proposal. Each element's binding energies are tied to one measured line, so the functionals' agreement on their size shows little, and it's their changes between members that test them. The runs have a frozen core, and on our test molecules r²SCAN's 2p shifts of Al, Si, P and S were on average 6 to 7% larger than all-electron PySCF's, by up to 0.6 eV, and some metals' were off by as large a share or more. A small shift whose initial- and final-state parts nearly cancel can be off by a larger one. A member with unlike atoms of an element gives the sort that its note names. Unless the quantity names an element, that atom can be of another element from one member to the next, as the one that binds comes first. Outside metals each face has its own zero, its vacuum level, so a change of binding energy between faces includes that of their potentials, and spectra wouldn't show it as it stands. Members can differ in their site and coverage, and their own records have the known errors."], "members": [{"member": "MeCHO", "note": "1s of O in MeCHO, bonded to C, and to Zr of the surface; counted from free MeCHO's O bonded to C; its sort is unchecked against measurements", "r²SCAN": -3.0, "HSE06": -3.04, "PBEsol": -3.0}, {"member": "acetone", "note": "1s of O in acetone, bonded to C, and to Zr of the surface; counted from free acetone's O bonded to C; its sort is unchecked against measurements", "r²SCAN": -2.51, "HSE06": -2.57, "PBEsol": -2.5}, {"member": "butanal", "note": "1s of O in butanal, bonded to C, and to Zr of the surface; counted from free butanal's O bonded to C; its sort is unchecked against measurements", "r²SCAN": -2.8, "HSE06": -2.85, "PBEsol": -2.79}, {"member": "benzaldehyde", "note": "1s of O in benzaldehyde, bonded to C, and to Zr of the surface; counted from free benzaldehyde's O bonded to C; its sort is unchecked against measurements", "r²SCAN": -1.96, "HSE06": -2.01, "PBEsol": -1.94}], "agreement": {"margin": 0.1, "all methods": {"on_each_member's_sign": {"agree": 4, "disagree": 0}, "on_each_pair's_order": {"agree": 6, "disagree": 0}}, "HSE06 against r²SCAN": {"on_each_member's_sign": {"agree": 4, "disagree": 0}, "on_each_pair's_order": {"agree": 6, "disagree": 0}, "mean_difference": -0.05, "mean_absolute_difference_as_percent_of_the_mean_size": 1.9, "mean_absolute_difference_in_changes_between_members_as_percent_of_their_mean_size": 1.8}, "PBEsol against r²SCAN": {"on_each_member's_sign": {"agree": 4, "disagree": 0}, "on_each_pair's_order": {"agree": 6, "disagree": 0}, "mean_difference": 0.01, "mean_absolute_difference_as_percent_of_the_mean_size": 0.4, "mean_absolute_difference_in_changes_between_members_as_percent_of_their_mean_size": 1.8}}}, {"quantity": "C 1s binding energy from the clean face's vacuum level, in eV", "methods_and_checks": ["Plane-wave PAW DFT in VASP 6.6.1, as the difference of total energies with and without a core hole, corrected on a surface for the hole's periodic images. Each functional takes the same structure, which r²SCAN+rVV10 in our DFT code relaxed, mostly from a learned potential's proposal. Each element's binding energies are tied to one measured line, so the functionals' agreement on their size shows little, and it's their changes between members that test them. The runs have a frozen core, and on our test molecules r²SCAN's 2p shifts of Al, Si, P and S were on average 6 to 7% larger than all-electron PySCF's, by up to 0.6 eV, and some metals' were off by as large a share or more. A small shift whose initial- and final-state parts nearly cancel can be off by a larger one. A member with unlike atoms of an element gives the sort that its note names. Unless the quantity names an element, that atom can be of another element from one member to the next, as the one that binds comes first. Outside metals each face has its own zero, its vacuum level, so a change of binding energy between faces includes that of their potentials, and spectra wouldn't show it as it stands. Members can differ in their site and coverage, and their own records have the known errors."], "members": [{"member": "MeCHO", "note": "1s of C in MeCHO, bonded to H, O and C, and to O of the surface; its sort is unchecked against measurements", "r²SCAN": 292.5, "HSE06": 292.62, "PBEsol": 292.44}, {"member": "acetone", "note": "1s of C in acetone, bonded to O and 2 C, and to O of the surface; its sort is unchecked against measurements", "r²SCAN": 292.45, "HSE06": 292.58, "PBEsol": 292.45}, {"member": "butanal", "note": "1s of C in butanal, bonded to H, O and C, and to O of the surface; its sort is unchecked against measurements", "r²SCAN": 292.32, "HSE06": 292.44, "PBEsol": 292.26}, {"member": "benzaldehyde", "note": "1s of C in benzaldehyde, bonded to H, O and C, and to O of the surface; its sort is unchecked against measurements", "r²SCAN": 292.58, "HSE06": 292.74, "PBEsol": 292.5}], "agreement": {"margin": 0.1, "all methods": {"on_each_member's_sign": {"agree": 4, "disagree": 0}, "on_each_pair's_order": {"agree": 3, "disagree": 0, "too_close_to_tell": 3}}, "HSE06 against r²SCAN": {"on_each_member's_sign": {"agree": 4, "disagree": 0}, "on_each_pair's_order": {"agree": 4, "disagree": 0, "too_close_to_tell": 2}, "mean_difference": 0.133, "mean_absolute_difference_as_percent_of_the_mean_size": 0.0, "mean_absolute_difference_in_changes_between_members_as_percent_of_their_mean_size": 15.7}, "PBEsol against r²SCAN": {"on_each_member's_sign": {"agree": 4, "disagree": 0}, "on_each_pair's_order": {"agree": 3, "disagree": 0, "too_close_to_tell": 3}, "mean_difference": -0.05, "mean_absolute_difference_as_percent_of_the_mean_size": 0.0, "mean_absolute_difference_in_changes_between_members_as_percent_of_their_mean_size": 28.9}}}, {"quantity": "shift from the substrate's own line, of a surface atom that the species has changed, in eV", "methods_and_checks": ["Plane-wave PAW DFT in VASP 6.6.1, as the difference of total energies with and without a core hole, corrected on a surface for the hole's periodic images. Each functional takes the same structure, which r²SCAN+rVV10 in our DFT code relaxed, mostly from a learned potential's proposal. Each element's binding energies are tied to one measured line, so the functionals' agreement on their size shows little, and it's their changes between members that test them. The runs have a frozen core, and on our test molecules r²SCAN's 2p shifts of Al, Si, P and S were on average 6 to 7% larger than all-electron PySCF's, by up to 0.6 eV, and some metals' were off by as large a share or more. A small shift whose initial- and final-state parts nearly cancel can be off by a larger one. A member with unlike atoms of an element gives the sort that its note names. Unless the quantity names an element, that atom can be of another element from one member to the next, as the one that binds comes first. Outside metals each face has its own zero, its vacuum level, so a change of binding energy between faces includes that of their potentials, and spectra wouldn't show it as it stands. Members can differ in their site and coverage, and their own records have the known errors."], "members": [{"member": "MeCHO", "note": "3d5/2 of surface Zr bonded to 6 O, and to O of the species; its sort is unchecked against measurements", "r²SCAN": -0.05, "HSE06": -0.04, "PBEsol": -0.04}, {"member": "acetone", "note": "3d5/2 of surface Zr bonded to 6 O, and to O of the species; its sort is unchecked against measurements", "r²SCAN": -0.13, "HSE06": -0.12, "PBEsol": -0.12}, {"member": "butanal", "note": "3d5/2 of surface Zr bonded to 6 O, and to O of the species; its sort is unchecked against measurements", "r²SCAN": -0.06, "HSE06": -0.06, "PBEsol": -0.07}, {"member": "benzaldehyde", "note": "3d5/2 of surface Zr bonded to 6 O, and to O of the species; its sort is unchecked against measurements", "r²SCAN": 0.18, "HSE06": 0.2, "PBEsol": 0.17}], "agreement": {"margin": 0.1, "all methods": {"on_each_member's_sign": {"agree": 2, "disagree": 0, "too_close_to_tell": 2}, "on_each_pair's_order": {"agree": 3, "disagree": 0, "too_close_to_tell": 3}}, "HSE06 against r²SCAN": {"on_each_member's_sign": {"agree": 2, "disagree": 0, "too_close_to_tell": 2}, "on_each_pair's_order": {"agree": 3, "disagree": 0, "too_close_to_tell": 3}, "mean_difference": 0.01, "mean_absolute_difference_as_percent_of_the_mean_size": 9.5, "mean_absolute_difference_in_changes_between_members_as_percent_of_their_mean_size": 6.4}, "PBEsol against r²SCAN": {"on_each_member's_sign": {"agree": 2, "disagree": 0, "too_close_to_tell": 2}, "on_each_pair's_order": {"agree": 3, "disagree": 0, "too_close_to_tell": 3}, "mean_difference": 0.0, "mean_absolute_difference_as_percent_of_the_mean_size": 9.5, "mean_absolute_difference_in_changes_between_members_as_percent_of_their_mean_size": 8.5}}}]}